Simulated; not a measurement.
{"material": "amorphous SiO₂/largely crystalline HfO₂ with an oxide layer of 50% Be and 50% Ge", "family": "dipole layers between amorphous silica and largely crystalline hafnia", "design": {"dopant": "Be", "codopant": "Ge", "share": 50}, "added_cations_1e14_per_cm2": {"Be": 3.63, "Ge": 3.63}, "method": "Learned potentials made this structure. NEP89 quenched the two films, and PET-MAD relaxed them, and then, with every mass set to 25 u, melted the middle of the stack at 5000 K, held it at 3200 K for 4.5 ps, cooled it to 1400 K in 9 ps and then to 100 K, and relaxed it. r²SCAN at 500 eV (PAW, Γ point, dipole correction) then relaxed it for up to 12 steps, towards 0.12 eV/Å. Atoms tagged 0 stayed where the potentials put them, and those tagged 2 moved as one body. The undoped stacks' and crystalline oxides' values were calculated beforehand in the DFT code, with the same PAW files. A threshold shift is the vacuum step of a blank, which is the same stack with a layer of HfO₂, less this stack's.", "check_against_measurements": "This method missed its check: for six elements, differences between mean shifts were 0.32 V off, where 0.25 was allowed and predicting no change gives 0.44. That supports a large change's direction, and not its size. The other quantities are unchecked. No measured shift was compared for Be. No measured shift was compared for Ge.", "limits": "There is no silicon channel, gate metal or fixed charge, and the layer was put at the interface by hand. The potentials have no explicit long-range electrostatics. PET-MAD's energies favour large dipoles more than r²SCAN's do, so it probably exaggerates differences between layers. The slab's free faces can set its gap. The melt's height is fixed by an assumed volume for each oxide, which the added thickness mostly repeats.", "note": "This is one small glass. Its step scatters from glass to glass by 0.6 to 1.2 V, depending on the layer, so only the mean of many is a prediction. A state's shares are as the DFT code divides it among the atoms, and another division would give other shares.", "zero_of_the_shifts": "The blank only adds HfO₂ to HfO₂, which should shift nothing, yet its vacuum step lies 0.26 ± 0.05 V from that of the stack with no layer, for an unknown cause. So the zero of these shifts is unsure by about that much, and those from the blank were mostly more negative than the measured ones.", "threshold_shift_of_all_cells_V": {"mean": 0.158, "standard_error": 0.072, "cells": 126, "mean_from_the_stack_with_no_layer": 0.423}, "r2SCAN": {"vacuum_step_hafnia_less_silica_eV": -2.189, "slab_gap_eV": 3.903, "highest_filled_state_shares": {"O": 0.94, "Si": 0.01, "Hf": 0.03, "Ge": 0.02, "Be": 0.0}, "lowest_empty_state_shares": {"O": 0.4, "Si": 0.0, "Hf": 0.59, "Ge": 0.01, "Be": 0.0}, "threshold_shift_V": 0.639, "largest_force_left_eV_per_angstrom": 0.059, "dopants": {"Be": {"effective_coordination_number": 3.02, "oxygen_bond_angstrom": 1.555, "share_of_its_oxygens_on_Si": 0.46, "share_of_its_oxygens_on_Hf": 0.69}, "Ge": {"effective_coordination_number": 4.03, "oxygen_bond_angstrom": 1.759, "share_of_its_oxygens_on_Si": 0.25, "share_of_its_oxygens_on_Hf": 0.62}}, "Si_O_Si_bridges": 40, "oxygens_on_one_Si": 16, "O_O_bonds": 0}, "structure_from_the_learned_potentials": {"cell_angstrom": [10.5, 10.5, 28.0], "elements": "O O Si O O O O O O O Si O O O Si Si O O Si Si O O Si Si O O Si O Si Si O Si Si Si Si Si O Si Si O Si O Si O O O O O Si O O O O O O Si O O O O O O O Si O O Si O O O O O Hf O O Hf O O O O O Hf Hf Hf O Hf O O O O Hf O O O Hf O O Hf Hf O O O O O O O Hf O O O Hf Hf Hf O O O O O O O O Hf O O O Hf Hf Hf O Hf O Hf O O Hf O O O O Hf Hf Hf O O O O O Ge O O O O Ge Be O O Be Be O Ge Be O Ge O", "tags": "01011101001011010000100101111100011100000000010100001111011111011111100021121221221111222221221111221121121221112112212122112112122221121122122111111111111111111111", "positions_angstrom": [[8.918, 8.432, 8.181], [3.129, 0.194, 11.97], [9.775, 1.052, 6.947], [7.948, 10.157, 9.891], [9.848, 8.088, 10.561], [5.581, 0.694, 10.836], [4.837, 8.443, 7.779], [0.273, 4.511, 13.999], [6.283, 1.078, 8.395], [0.777, 1.049, 6.36], [6.476, 8.219, 11.859], [5.702, 6.305, 5.35], [0.779, 0.153, 10.622], [4.45, 6.503, 9.692], [7.134, 6.383, 6.223], [1.521, 10.323, 12.026], [3.78, 4.45, 5.096], [2.109, 9.531, 5.235], [1.842, 8.138, 6.076], [5.511, 2.351, 7.749], [7.447, 9.404, 12.449], [2.535, 3.349, 7.049], [4.111, 5.93, 5.746], [8.838, 3.451, 10.292], [6.579, 3.515, 7.526], [6.111, 7.131, 13.036], [0.454, 1.429, 9.723], [5.974, 3.882, 14.616], [0.712, 7.512, 11.23], [8.515, 8.616, 9.762], [4.159, 5.885, 7.37], [8.142, 3.76, 7.248], [2.794, 3.078, 8.618], [3.21, 2.386, 15.595], [3.012, 5.828, 10.235], [10.106, 4.041, 15.493], [8.94, 2.442, 6.648], [2.239, 0.499, 5.933], [9.228, 8.556, 6.59], [8.087, 7.658, 5.821], [5.133, 6.892, 8.213], [8.111, 5.044, 6.223], [3.501, 2.99, 5.785], [4.367, 2.756, 8.818], [4.866, 2.257, 6.275], [10.266, 2.673, 10.456], [2.849, 6.98, 5.427], [8.962, 4.515, 11.5], [3.508, 9.333, 8.108], [3.264, 0.193, 7.214], [6.653, 6.576, 7.765], [2.259, 8.384, 7.645], [7.279, 7.76, 10.494], [3.032, 5.424, 11.822], [0.738, 0.71, 13.114], [4.328, 10.167, 11.0], [0.204, 7.961, 6.133], [2.56, 4.484, 9.429], [7.653, 2.293, 10.391], [3.781, 8.346, 14.142], [5.003, 8.796, 11.506], [1.381, 8.694, 12.13], [8.663, 4.085, 8.759], [6.916, 0.921, 9.909], [3.558, 9.818, 9.619], [1.799, 6.945, 10.149], [5.079, 7.344, 14.325], [1.878, 1.909, 9.156], [0.596, 4.402, 16.885], [9.102, 10.183, 6.338], [2.8, 1.732, 5.002], [9.939, 0.973, 8.567], [10.367, 7.98, 22.571], [5.143, 10.3, 19.379], [8.764, 5.097, 19.08], [6.867, 2.732, 22.573], [1.595, 5.117, 19.213], [1.62, 4.026, 22.945], [3.367, 1.257, 21.184], [8.896, 5.047, 15.916], [10.365, 9.232, 20.987], [3.367, 2.731, 22.571], [5.07, 1.06, 17.712], [10.409, 8.85, 18.803], [1.328, 9.451, 14.932], [2.148, 5.417, 13.59], [8.617, 1.587, 22.998], [3.367, 6.508, 21.186], [6.868, 6.507, 21.185], [8.615, 9.276, 22.945], [8.617, 5.395, 21.473], [8.592, 10.441, 19.188], [10.368, 6.51, 21.182], [1.616, 1.585, 22.996], [1.542, 1.075, 17.807], [3.45, 2.703, 17.198], [6.178, 8.994, 14.756], [10.399, 3.662, 18.885], [3.367, 7.981, 22.573], [5.116, 1.585, 22.997], [5.119, 7.771, 18.658], [0.246, 10.098, 17.246], [10.366, 1.258, 21.185], [1.619, 10.288, 19.4], [3.591, 5.423, 17.417], [5.118, 6.835, 22.997], [1.648, 6.348, 17.478], [6.866, 9.231, 20.989], [10.366, 3.982, 20.991], [7.452, 7.967, 17.06], [8.543, 6.362, 17.438], [7.007, 9.035, 18.83], [6.868, 7.98, 22.572], [1.678, 7.75, 19.082], [4.6, 1.503, 15.412], [5.113, 4.026, 22.946], [8.613, 4.027, 22.947], [8.4, 2.637, 19.246], [6.867, 1.258, 21.186], [5.128, 2.579, 19.112], [8.619, 6.835, 22.998], [5.117, 0.145, 21.472], [1.759, 6.601, 15.208], [10.18, 1.92, 17.916], [3.367, 3.981, 20.987], [3.394, 3.878, 18.906], [6.794, 3.752, 18.85], [1.616, 0.146, 21.47], [2.868, 8.017, 16.981], [5.117, 5.396, 21.473], [5.116, 9.275, 22.946], [8.615, 0.146, 21.472], [6.866, 3.98, 20.989], [8.645, 7.845, 19.175], [3.334, 8.989, 18.856], [1.615, 9.276, 22.943], [6.604, 2.385, 16.977], [8.926, 9.968, 14.831], [3.367, 9.23, 20.988], [10.367, 2.731, 22.573], [0.079, 0.526, 14.959], [1.616, 5.396, 21.473], [1.616, 6.835, 22.998], [10.368, 7.252, 17.346], [3.345, 0.029, 17.534], [4.208, 5.882, 14.185], [6.628, 5.343, 17.482], [2.457, 8.272, 15.262], [7.02, 1.265, 14.103], [5.093, 5.128, 19.376], [5.333, 7.23, 16.016], [0.478, 6.266, 12.317], [7.396, 10.037, 14.066], [8.944, 1.352, 18.637], [6.275, 10.048, 17.158], [3.186, 3.669, 14.575], [9.979, 5.036, 12.496], [4.627, 4.464, 14.444], [9.822, 2.467, 15.3], [5.138, 6.303, 17.628], [6.309, 8.66, 16.247], [1.843, 1.553, 15.719], [6.256, 2.322, 15.221], [1.737, 2.613, 19.161]]}, "structure_after_r2SCAN": {"cell_angstrom": [10.5, 10.5, 28.0], "elements": "O O Si O O O O O O O Si O O O Si Si O O Si Si O O Si Si O O Si O Si Si O Si Si Si Si Si O Si Si O Si O Si O O O O O Si O O O O O O Si O O O O O O O Si O O Si O O O O O Hf O O Hf O O O O O Hf Hf Hf O Hf O O O O Hf O O O Hf O O Hf Hf O O O O O O O Hf O O O Hf Hf Hf O O O O O O O O Hf O O O Hf Hf Hf O Hf O Hf O O Hf O O O O Hf Hf Hf O O O O O Ge O O O O Ge Be O O Be Be O Ge Be O Ge O", "tags": "01011101001011010000100101111100011100000000010100001111011111011111100021121221221111222221221111221121121221112112212122112112122221121122122111111111111111111111", "positions_angstrom": [[8.918, 8.432, 8.181], [3.15, 0.144, 11.972], [9.775, 1.052, 6.947], [7.937, 10.139, 9.881], [9.828, 8.063, 10.551], [5.588, 0.692, 10.844], [4.837, 8.443, 7.779], [0.33, 4.383, 13.815], [6.283, 1.078, 8.395], [0.777, 1.049, 6.36], [6.515, 8.118, 11.743], [5.702, 6.305, 5.35], [0.82, 0.099, 10.542], [4.458, 6.516, 9.683], [7.134, 6.383, 6.223], [1.544, 10.26, 11.949], [3.78, 4.45, 5.096], [2.109, 9.531, 5.235], [1.842, 8.138, 6.076], [5.511, 2.351, 7.749], [7.586, 9.215, 12.323], [2.535, 3.349, 7.049], [4.111, 5.93, 5.746], [8.834, 3.428, 10.276], [6.579, 3.515, 7.526], [6.164, 6.986, 12.876], [0.462, 1.415, 9.714], [6.039, 3.776, 14.322], [0.71, 7.475, 11.157], [8.51, 8.602, 9.736], [4.159, 5.885, 7.37], [8.142, 3.76, 7.248], [2.794, 3.078, 8.618], [3.308, 2.246, 15.338], [3.01, 5.839, 10.149], [10.17, 3.92, 15.289], [8.94, 2.442, 6.648], [2.239, 0.499, 5.933], [9.228, 8.556, 6.59], [8.087, 7.658, 5.821], [5.133, 6.892, 8.213], [8.111, 5.044, 6.223], [3.501, 2.99, 5.785], [4.367, 2.756, 8.818], [4.866, 2.257, 6.275], [10.262, 2.642, 10.47], [2.849, 6.98, 5.427], [8.938, 4.496, 11.477], [3.508, 9.333, 8.108], [3.264, 0.193, 7.214], [6.653, 6.576, 7.765], [2.259, 8.384, 7.645], [7.26, 7.689, 10.35], [3.079, 5.408, 11.718], [0.709, 0.649, 12.998], [4.356, 10.142, 10.995], [0.204, 7.961, 6.133], [2.542, 4.498, 9.374], [7.657, 2.273, 10.382], [3.84, 8.222, 13.936], [5.065, 8.778, 11.477], [1.412, 8.637, 12.051], [8.663, 4.085, 8.759], [6.916, 0.91, 9.9], [3.57, 9.802, 9.624], [1.787, 6.933, 10.059], [5.122, 7.21, 14.137], [1.884, 1.917, 9.171], [0.692, 4.269, 16.649], [9.102, 10.183, 6.338], [2.8, 1.732, 5.002], [9.939, 0.973, 8.567], [10.509, 7.82, 22.302], [5.283, 10.169, 19.114], [8.906, 4.962, 18.834], [7.008, 2.573, 22.305], [1.72, 4.965, 18.958], [1.761, 3.866, 22.677], [3.508, 1.097, 20.915], [8.985, 4.951, 15.691], [10.507, 9.072, 20.719], [3.508, 2.571, 22.303], [5.208, 0.935, 17.438], [10.541, 8.708, 18.549], [1.401, 9.368, 14.718], [2.19, 5.296, 13.438], [8.759, 1.427, 22.729], [3.508, 6.348, 20.917], [7.01, 6.347, 20.917], [8.757, 9.116, 22.677], [8.759, 5.235, 21.204], [8.734, 10.308, 18.932], [10.509, 6.35, 20.913], [1.757, 1.425, 22.727], [1.698, 0.943, 17.577], [3.572, 2.576, 16.935], [6.206, 8.928, 14.552], [10.528, 3.519, 18.624], [3.509, 7.822, 22.304], [5.258, 1.425, 22.728], [5.247, 7.637, 18.415], [0.377, 9.97, 17.012], [10.508, 1.099, 20.916], [1.766, 10.135, 19.139], [3.704, 5.302, 17.173], [5.259, 6.675, 22.729], [1.759, 6.224, 17.244], [7.008, 9.071, 20.72], [10.508, 3.822, 20.722], [7.569, 7.844, 16.812], [8.66, 6.251, 17.213], [7.138, 8.913, 18.567], [7.01, 7.82, 22.304], [1.816, 7.6, 18.848], [4.702, 1.38, 15.137], [5.254, 3.866, 22.677], [8.755, 3.867, 22.679], [8.519, 2.498, 18.94], [7.009, 1.098, 20.917], [5.26, 2.445, 18.85], [8.761, 6.675, 22.729], [5.258, -0.015, 21.204], [1.804, 6.514, 15.012], [10.335, 1.767, 17.674], [3.508, 3.822, 20.719], [3.526, 3.741, 18.639], [6.918, 3.609, 18.568], [1.757, -0.014, 21.202], [2.971, 7.905, 16.744], [5.258, 5.236, 21.204], [5.258, 9.116, 22.677], [8.757, -0.014, 21.204], [7.008, 3.82, 20.721], [8.764, 7.71, 18.936], [3.472, 8.851, 18.588], [1.756, 9.116, 22.675], [6.701, 2.286, 16.681], [8.954, 9.857, 14.746], [3.509, 9.07, 20.72], [10.509, 2.571, 22.305], [0.106, 0.418, 14.838], [1.758, 5.236, 21.204], [1.757, 6.675, 22.729], [10.488, 7.135, 17.116], [3.491, -0.101, 17.271], [4.248, 5.764, 14.046], [6.755, 5.226, 17.242], [2.514, 8.181, 15.04], [7.125, 1.159, 13.822], [5.219, 4.988, 19.11], [5.442, 7.117, 15.804], [0.506, 6.208, 12.219], [7.471, 9.928, 13.895], [9.075, 1.208, 18.36], [6.424, 9.941, 16.906], [3.258, 3.532, 14.333], [10.012, 4.99, 12.408], [4.682, 4.337, 14.174], [9.846, 2.359, 15.133], [5.256, 6.172, 17.38], [6.416, 8.538, 16.012], [1.932, 1.439, 15.498], [6.346, 2.224, 14.923], [1.881, 2.471, 18.916]]}, "run_times": ["melt and quench of 2 cells with the learned potential PET-MAD, 64 runs (164 atoms): 3,076 to 6,267 s each on 4 vCPUs (AMD EPYC).", "r²SCAN relaxation, 128 runs (164 atoms): 103 to 547 s each on 16 vCPUs (AMD EPYC, Intel Xeon).", "HSE06 single point, 4 runs (164 atoms): 415 to 1,285 s each on 16 vCPUs (AMD EPYC, Intel Xeon)."]}